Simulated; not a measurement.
{"formula": "AgInS2", "space_group": "R-3m", "property": "phonon spectrum", "method": {"name": "harmonic phonons by finite displacements in r²SCAN", "program": "The DFT code for the forces and phonopy 4.13 for the interpolation, with our own scripts for the force constants and sums", "known_error": "In our tests of r²SCAN on insulators without moments, the highest optical frequency at Γ, without any longitudinal shift, was typically 1.3% from the measured one (91 crystals) and the entropy at 298 K 1.2% (62), with nine in ten within about 6 and 4%, but one soft polar mode was 30% too low."}, "notes": ["The force constants are from frozen waves at 8 distinct wavevectors, on a superlattice that is at least 15 Å across.", "The LO–TO splitting is from Born charges and ε∞ found by perturbation theory with r²SCAN.", "The optical frequencies at Γ are without the shift of the longitudinal modes.", "The sums over the modes are given whether or not the crystal survives to each temperature, and leave out anharmonicity and thermal expansion.", "An instability between the calculated wavevectors could be missed, as could a weak one to a uniform strain.", "The Debye temperature is that of a Debye spectrum with the same mean frequency, and can lie far from the usual one, which rests on the sound waves.", "Wavevectors q are in the reciprocal axes of the conventional cell.", "The remaining notes are on the crystal's structure and ground state.", "A crystal with this formula and space group has been made, but this one began from another, predicted structure, and needn't have the same arrangement of atoms.", "r²SCAN puts Cu's and Ag's filled d levels too high, so such a compound's gap is typically 0.6 to 1.1 eV too narrow, and can close."], "caution": "Some of these results are doubtful; see the notes after them.", "values": {"has_imaginary_modes": null, "highest_frequency_cm-1": 393, "optical_frequencies_at_gamma_cm-1": [54, 54, 176, 176, 184, 211, 211, 357, 377], "highest_longitudinal_frequency_at_gamma_cm-1": 380, "frequencies_at_zone_boundary_cm-1": {"q = (0, 0, 3/2)": [4, 4, 44, 44, 126, 137, 188, 188, 202, 202, 363, 393], "q = (0, 1/2, 1)": [13, 44, 67, 75, 105, 183, 184, 239, 261, 271, 332, 372], "q = (1/2, 0, 1/2)": [29, 35, 67, 73, 115, 171, 197, 232, 262, 271, 353, 354]}, "dispersion_cm-1": {"(ζ, 0, 0)": {"ζ = 0": [0, 0, 0, 54, 54, 177, 177, 184, 211, 283, 357, 377], "ζ = 3/8*": [30, 37, 52, 70, 122, 161, 190, 232, 257, 274, 349, 361], "ζ = 3/4": [36, 38, 60, 75, 120, 145, 192, 219, 234, 263, 342, 381], "ζ = 9/8*": [36, 36, 47, 62, 91, 158, 181, 206, 213, 236, 353, 388], "ζ = 3/2": [13, 44, 67, 75, 105, 183, 184, 239, 261, 271, 332, 372]}, "(ζ, ζ, 0)": {"ζ = 0": [0, 0, 0, 54, 54, 177, 177, 184, 211, 283, 357, 377], "ζ = 1/6*": [35, 35, 37, 76, 123, 146, 205, 215, 246, 276, 351, 365], "ζ = 1/4": [31, 34, 57, 93, 131, 145, 229, 232, 256, 268, 353, 354], "ζ = 1/3*": [26, 35, 68, 96, 134, 147, 241, 245, 254, 262, 343, 362], "ζ = 1/2": [13, 44, 67, 75, 105, 183, 184, 239, 261, 271, 332, 372]}, "(0, 0, ζ)": {"ζ = 0": [0, 0, 0, 54, 54, 177, 177, 187, 211, 211, 377, 380], "ζ = 3/8*": [3, 3, 36, 52, 52, 178, 178, 183, 210, 210, 372, 385], "ζ = 3/4*": [5, 5, 48, 48, 70, 173, 181, 181, 207, 207, 368, 389], "ζ = 9/8*": [5, 5, 45, 45, 103, 156, 185, 185, 204, 204, 364, 392], "ζ = 3/2": [4, 4, 44, 44, 126, 137, 188, 188, 202, 202, 363, 393]}}, "density_of_states": {"bin_width_cm-1": 20, "percent_of_modes": [1, 13, 7, 9, 5, 5, 2, 5, 4, 5, 5, 7, 7, 9, 0, 0, 3, 6, 6, 1]}, "mean_frequency_cm-1": 178, "mean_frequency_by_element_cm-1": {"Ag": 79, "In": 118, "S": 256}, "debye_temperature_of_the_mean_frequency_K": 341, "widest_gap_cm-1": 49, "branch_groups": [{"branches": 10, "range_cm-1": [0, 283], "kinetic_energy_percent": {"S": 42, "In": 30, "Ag": 28}}, {"branches": 2, "range_cm-1": [332, 393], "kinetic_energy_percent": {"S": 89}}], "zero_point_energy_meV_per_atom": 33.0, "vibrational_free_energy_meV_per_atom": {"50 K": 31, "100 K": 25, "200 K": 2, "298 K": -31, "600 K": -176, "1000 K": -427}, "vibrational_entropy_J_per_K_mol_atoms": {"50 K": 7.3, "100 K": 15.5, "200 K": 28.2, "298 K": 37.0, "600 K": 53.7, "1000 K": 66.3}, "isochoric_heat_capacity_J_per_K_mol_atoms": {"50 K": 8.8, "100 K": 15.1, "200 K": 21.1, "298 K": 23.0, "600 K": 24.4, "1000 K": 24.8}, "isochoric_specific_heat_at_298_K_J_per_g_K": 0.321, "mean_on_site_force_constant_N_per_m": {"Ag": 85, "In": 124, "S": 137}, "rms_displacement_along_one_axis_at_298_K_Å": null, "rms_displacement_along_one_axis_at_0_K_Å": null, "rms_displacement_by_axis_at_298_K_Å": null}, "measured": ["Measured on AgInS2 (chalcopyrite, I-42d): Debye temperature 201 K."], "structure": {"cell": {"a": 3.852, "c": 22.443}, "sites": [["Ag", "3a", 0, 0, 0], ["In", "3b", 0, 0, 0.5], ["S", "6c", 0, 0, 0.1046]], "relaxed_in": "r²SCAN", "starting_structure": "a calculated one from the Alexandria database"}, "ground_state": {"method": "r²SCAN", "program": "dft", "energy_above_hull_meV_per_atom": 43, "magnetic_order": "none"}, "notes_on_the_results": {"notes": ["No mode is imaginary at the wavevectors that were calculated. Between them the interpolation dips to 3i cm⁻¹ in a few modes, which is probably its own error.", "The mode of 4 cm⁻¹ at q = (0, 0, 3/2) is within the calculation's noise of zero, and so might be imaginary.", "The zone's boundary is listed only where a wave doubles the cell. The softest mode there has 66% of its kinetic energy on In and 34% on S, and moves the atoms mostly perpendicular to c.", "The displacements are unsettled and may be far off, and the sums at 50 to 200 K are less sure than the rest, since they rest on the longest waves, which the interpolation makes too soft.", "The dispersion's lines are in the reciprocal axes of the conventional cell, and run from Γ up to the wave that doubles the primitive cell. A point with * is interpolated, which is least sure for the lowest branches, and can make a real mode imaginary. At ζ = 0 the longitudinal modes have their shift for that direction. Here the interpolation may well make the lowest modes too soft.", "The remaining notes are on the crystal's structure and ground state.", "The crystal lies 43 meV per atom above another structure of this formula, a measured one (COD 1509402) in space group I-42d."]}, "run_times": {"this_property": ["r²SCAN single point, 19 runs: from 5 s (4 atoms, 256 k-points) to 23 s (8 atoms, 128 k-points) on 4 vCPUs (AMD EPYC), summing to 5.0 min.", "r²SCAN single point, 15 runs (16 atoms, 64 k-points): 11 to 17 s each on 16 vCPUs (AMD EPYC), summing to 3.1 min.", "r²SCAN DFPT permittivity and Born charges with their ground state (4 atoms, 196 k-points, further k-points of its own for the field's response): 26 s on 4 vCPUs (AMD EPYC).", "phonopy, phonon spectrum and thermal properties from given force constants (4 atoms): 4 s on 4 vCPUs (AMD EPYC).", "phonopy, phonon density of states from given force constants (4 atoms): 3 s on 4 vCPUs (AMD EPYC).", "phonopy, phonon dispersion from given force constants (4 atoms): 2 s on 4 vCPUs (AMD EPYC).", "Together these used 73 vCPU-minutes."]}}